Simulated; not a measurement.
{"formula": "Ca2PdO4", "space_group": "Pbam", "property": "spin–orbit splittings at the band edges", "method": {"name": "r²SCAN with spin–orbit coupling", "program": "dft", "known_error": "In our tests on 11 semiconductors with no atom heavier than tellurium, r²SCAN's split-off energies were typically 5% under the measured ones (in Carrier and Wei, arXiv:cond-mat/0403409), while its gaps are usually too narrow, and its spin splittings have had only one test against measurement (Sakano et al., arXiv:1205.3005)."}, "notes": ["The bands, and so the gap, were made self-consistent with spin–orbit coupling, with no atom moved.", "The crystal has an inversion, which with time reversal keeps every level twofold, so no band's spins are split.", "Coordinates of k are in the reciprocal axes of the conventional cell."], "caution": "The crystal's structure or ground state is in some doubt; see the notes after the results.", "values": {"r²SCAN_gap_without_the_coupling_eV": 1.07, "r²SCAN_gap_with_the_coupling_eV": 1.07, "valence_top_at": "Γ", "conduction_bottom_at": "near k = (0.5, 0, 0.32)", "valence_spin_splitting_meV": 0, "valence_spin_splitting_coefficient_α_eV_Å": 0, "conduction_spin_splitting_meV": 0, "conduction_spin_splitting_coefficient_α_eV_Å": 0}, "structure": {"cell": {"a": 5.756, "b": 9.422, "c": 3.204}, "sites": [["Ca", "4g", 0.0825, 0.3151, 0], ["Pd", "2b", 0, 0, 0.5], ["O", "4g", 0.213, 0.0488, 0], ["O", "4h", 0.1334, 0.8029, 0.5]], "relaxed_in": "r²SCAN", "starting_structure": "a calculated one from the Open Quantum Materials Database"}, "ground_state": {"method": "r²SCAN", "program": "dft", "energy_above_hull_meV_per_atom": 0, "magnetic_order": "none"}, "notes_on_the_results": {"notes": ["Without the coupling, neither edge is a threefold level that lies clear of the other bands, so no split-off energy is given.", "The remaining notes are on the crystal's structure and ground state.", "In our tests on compounds of Rh, Ir, Pd, Pt or Au with oxygen or a halogen, so narrow a gap in r²SCAN was typically 45 to 65% narrower than HSE06's, which may itself be too wide."]}, "run_times": {"this_property": ["r²SCAN+SOC single point with band energies (14 atoms, 60 k-points, with a search for the band edges over many further k-points): 10 s on 16 vCPUs (AMD EPYC)."]}}